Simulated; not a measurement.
{"series": "Loss of NMe2 from Mo(NMe2)ₙCl₅₋ₙ as a radical, in the gas", "what_changes": "the number of NMe2 ligands, n", "about": "These values are gathered from the members' own records, and the series may have further members that aren't given here. A pair of members is compared in the methods that have both. The methods disagree on it if two put it in opposite orders, each by more than any stated margin, and it's otherwise too close to tell if one is within that margin. Signs are counted likewise. A percentage is null where the mean size is within the margin. Agreement between methods doesn't show that they're right.", "quantities": [{"quantity": "the reaction's enthalpy at 298 K, in kJ/mol", "methods_and_checks": ["Single points, in Gaussian bases, on PBE0-D3(BJ) structures, with shared vibrational and spin–orbit terms. CCSD(T) is in a triple-zeta basis, with MP2's correction to quadruple zeta. A member may never have been made. The check that follows covers only the members that are marked as within it. On 30 measured transition metals' bond enthalpies (nearly all to F, Cl or methyl, and none of them to Zr or Hf), ωB97M-V is off by a mean of 18 kJ/mol (4.8%), and passes the marks that were set beforehand."], "members": [{"member": "MoCl4(NMe2)", "note": "ωB97M-V's reaction energy is 33 kJ/mol below CCSD(T)'s 203 (both electronic), so the main value is unsure.", "ωB97M-V": 158.4, "PBE0-D3(BJ)": 165.8, "r²SCAN-D4": 174.0, "ωB97M(2)": 193.7, "CCSD(T)": 191.7}, {"member": "MoCl3(NMe2)2", "note": "ωB97M-V's reaction energy is 37 kJ/mol below CCSD(T)'s 224 (both electronic), so the main value is unsure.", "ωB97M-V": 175.2, "PBE0-D3(BJ)": 181.5, "r²SCAN-D4": 191.5, "ωB97M(2)": 211.6, "CCSD(T)": 211.8}, {"member": "MoCl(NMe2)4", "ωB97M-V": 168.7, "PBE0-D3(BJ)": 178.7, "r²SCAN-D4": 195.3, "ωB97M(2)": 188.8}, {"member": "Mo(NMe2)5", "ωB97M-V": 108.4, "PBE0-D3(BJ)": 118.8, "r²SCAN-D4": 142.1, "ωB97M(2)": 140.0}], "agreement": {"margin": 4.0, "all methods": {"on_each_member's_sign": {"agree": 4, "disagree": 0}, "on_each_pair's_order": {"agree": 4, "disagree": 1, "too_close_to_tell": 1}}, "PBE0-D3(BJ) against ωB97M-V": {"on_each_member's_sign": {"agree": 4, "disagree": 0}, "on_each_pair's_order": {"agree": 5, "disagree": 0, "too_close_to_tell": 1}, "mean_difference": 8.53, "mean_absolute_difference_as_percent_of_the_mean_size": 5.6, "mean_absolute_difference_in_changes_between_members_as_percent_of_their_mean_size": 7.1}, "r²SCAN-D4 against ωB97M-V": {"on_each_member's_sign": {"agree": 4, "disagree": 0}, "on_each_pair's_order": {"agree": 5, "disagree": 0, "too_close_to_tell": 1}, "mean_difference": 23.1, "mean_absolute_difference_as_percent_of_the_mean_size": 15.1, "mean_absolute_difference_in_changes_between_members_as_percent_of_their_mean_size": 30.7}, "ωB97M(2) against ωB97M-V": {"on_each_member's_sign": {"agree": 4, "disagree": 0}, "on_each_pair's_order": {"agree": 5, "disagree": 1}, "mean_difference": 30.9, "mean_absolute_difference_as_percent_of_the_mean_size": 20.2, "mean_absolute_difference_in_changes_between_members_as_percent_of_their_mean_size": 25.0}, "CCSD(T) against ωB97M-V": {"on_each_member's_sign": {"agree": 2, "disagree": 0}, "on_each_pair's_order": {"agree": 1, "disagree": 0}, "mean_difference": 35.0, "mean_absolute_difference_as_percent_of_the_mean_size": 21.0, "mean_absolute_difference_in_changes_between_members_as_percent_of_their_mean_size": 19.6}}}, {"quantity": "the length of the bond that breaks, in Å", "methods_and_checks": ["Relaxed in PBE0-D3(BJ), in the DFT code. On 33 measured gas-phase bond lengths, PBE0-D3(BJ) is off by a mean of 0.009 Å (0.5%), and passes the marks that were set beforehand."], "members": [{"member": "MoCl4(NMe2)", "PBE0-D3(BJ)": 1.85}, {"member": "MoCl3(NMe2)2", "PBE0-D3(BJ)": 1.888}, {"member": "MoCl(NMe2)4", "PBE0-D3(BJ)": 1.966}, {"member": "Mo(NMe2)5", "PBE0-D3(BJ)": 2.013}]}]}